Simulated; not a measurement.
{"formula": "Ba5P2O2", "space_group": "Fmmm", "property": "refractive index and optical absorption", "method": {"name": "r²SCAN+rVV10 by independent particles, moved to HSE06's gap, without excitons, local fields, phonons or spin–orbit coupling", "program": "dft", "known_error": "In our tests on 54 crystals with direct gaps over 1.2 eV, it missed the refractive index measured below the gap by 3% on average, while Abbe numbers were about a quarter too high, and absorption near the edge was often only half the measured."}, "notes": ["The onsets share the error of HSE06's gap. In our tests on 150 semiconductors to which it gave 1 to 4 eV, HSE06 missed the measured gap by 0.3 eV on average, and was up to about 1 eV too narrow in ionic ones."], "caution": "The crystal's structure or ground state is in some doubt; see the notes after the results.", "structure": {"cell": {"a": 10.27, "b": 10.422, "c": 20.815}, "sites": [["Ba", "8f", 0.25, 0.25, 0.25], ["Ba", "8h", 0, 0.1746, 0], ["Ba", "8i", 0, 0, 0.2335], ["Ba", "16n", 0.2157, 0, 0.3905], ["P", "16m", 0, 0.2288, 0.3559], ["O", "8d", 0.25, 0, 0.25], ["O", "8g", 0.1763, 0, 0]], "relaxed_in": "r²SCAN+rVV10", "starting_structure": "a calculated one from the Alexandria database"}, "values": {"refractive_index_at_long_wavelengths": 2.52, "electronic_permittivity": 6.33, "refractive_index_at_589_nm": 2.86, "refractive_index_at_589_nm_by_polarisation": {"along a": 2.94, "along b": 3.07, "along c": 2.54}, "birefringence_at_long_wavelengths": 0.033, "birefringence_at_589_nm": 0.531, "abbe_number": null, "onset_of_direct_absorption_at_1_per_μm_eV": 1.57, "onset_above_band_gap_eV": 0.15, "onset_of_direct_absorption_at_10_per_μm_eV": 2.23, "direct_absorption_at_589_nm_per_μm": 9.8, "efficiency_of_an_ideal_solar_cell_0.5_μm_thick_by_direct_absorption_percent": 27.6}, "ground_state": {"method": "r²SCAN+rVV10", "program": "dft", "energy_above_hull_meV_per_atom": 30, "magnetic_order": "none"}, "notes_on_the_results": {"notes": ["Every transition is moved up by 0.45 eV, which makes the least direct gap 1.51 eV, as in HSE06. The band gap in HSE06 is 1.42 eV, and without phonons nothing is absorbed between the two.", "The transition across r²SCAN+rVV10's least direct gap, at Γ, is weak: its Kane energy 2|p|²/m is 0.58 eV, as a mean over polarisations (1.7 along a, 0.00 along b and 0.00 along c). The first transition at that point whose mean Kane energy is 1 eV or more lies 0.08 eV higher.", "Some polarisation reaches 1 per μm at 1.54 eV, and at 1.70 eV all of them do, a spread of 0.16 eV. By axis, it is first reached at 1.54 eV along a, 1.70 eV along b and 1.56 eV along c.", "Up to 9 eV, the mean ε₂, smoothed by 0.1 eV, has peaks of 5.8 at 3.2 eV and 6.3 at 4.1 eV.", "Light of 589 nm lies above the direct gap, so the index there is the real part of a complex one, which we haven't tested and which can change fast with the wavelength. The mean index doesn't rise from 656 nm to 486, where it is 2.90 and 2.85, so it has no Abbe number.", "Sunlight (AM1.5G) offers 32.2 mA/cm² above the band gap of 1.42 eV, of which a film 500 nm thick on a mirror, with no reflection at its front, absorbs 26.9 by direct transitions. With only the radiative loss of a perfect absorber with that gap, a film's efficiency would be 27.6%.", "The remaining notes are on the crystal's structure and ground state.", "Another structure of this formula, one from Alexandria in space group Ima2, lies 10 meV per atom below the crystal.", "At its size, the gap in r²SCAN+rVV10 is typically 20 to 40% too narrow, by our tests, and can be under half the real one."]}, "run_times": {"this_property": ["HSE06 single point with band energies (18 atoms, 32 k-points, bands at 3 k-points): 21 s on 32 vCPUs (AMD EPYC).", "r²SCAN+rVV10 single point with independent-particle optics (18 atoms, 75 k-points, 219 bands, k·p interpolation between the k-points): 43 s on 16 vCPUs (AMD EPYC).", "r²SCAN+rVV10 single point with independent-particle optics (18 atoms, 75 k-points, 1 k-point for the optics, 79 empty bands): 26 s on 16 vCPUs (AMD EPYC).", "Together these used 30 vCPU-minutes."]}}